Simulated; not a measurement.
{"formula": "In4AsP3", "space_group": "P-43m", "property": "a dopant's or impurity's charge states, levels and formation energy", "of": {"defect": "interstitial H"}, "series": ["Guests between the atoms in In4AsP3 (P-43m)", "H between the atoms in different crystals"], "results": {"r²SCAN+rVV10": {"method": {"name": "r²SCAN+rVV10 supercell at one k-point, searched from several starting structures in PBEsol, corrected for its size, and set against HSE06's band edges, with the energies of the states that are stable or nearly so from a larger supercell of 96 atoms at four k-points", "program": "VASP 6.6.1 for the supercells and the alignment of the band edges, and our DFT code for the host's permittivities, gap in HSE06 and competing phases, with our own scripts for the search, the relaxations and the size correction", "known_error": "As it's run here, 10 levels of interstitial hydrogen were 0.07 eV from measured ones on average, or 25% of their mean depth, and mostly too deep. The tests of the method as it's run here weren't blind: the calculation, and our rules for which values count, were refined after results on those cases had been seen, though nothing was fitted to them. With earlier builds and no larger supercell, a blind test passed our mark on hydrogen in eight semiconductors, whose depths were 0.07 eV from measured ones on average (17% of the mean depth). Formation energies were checked only for 8 interstitial 3d metals in Si, and were 0.43 eV (16%) from measured ones on average, and mostly too low.", "formation_energies": "They are VASP's, all raised by 0.01 eV, which is our DFT code's difference from it on single points at a charge of +1, each with its own elements. That is because VASP's PAW files here are lighter."}, "values": {"host_band_gap_in_HSE06_eV": 1.15, "stable_charges": [1, -1], "transition_levels": [{"charges": "+1/-1", "above_valence_band_eV": 1.04, "below_conduction_band_eV": 0.11}], "formation_energy_with_fermi_level_at_valence_band_top_eV": {"+1": 0.91, "-1": 2.98}, "formation_energy_with_fermi_level_in_mid_gap_eV": 1.48, "growth_for_these_energies": {"favours_the_defect": "most", "chemical_potentials_from_elements_at_0_K_eV": {"H": -0.71}, "in_equilibrium_with": ["H₂ gas at 1000 K and 1 bar"]}}, "bader_charges": {"method": "Bader's partition of r²SCAN+rVV10's density in our DFT code, on VASP's structures and spins, in units of e. They are usually much smaller than formal charges.", "by_the_cell's_charge": {"+1": {"guest": -0.56, "nearest_neighbours": [{"element": "P", "count": 1, "mean_charge": -0.15, "in_the_perfect_crystal": -0.96}]}, "−1": {"guest": -0.56, "nearest_neighbours": [{"element": "In", "count": 4, "mean_charge": 0.99, "in_the_perfect_crystal": 0.93}]}}}, "second_code": {"method": "Our DFT code repeated the stable states in r²SCAN+rVV10 as single points on VASP's structures and spins, with its own PAW files and its own energies of the elements. It then searched each for a lower electronic state, with the spin free and the atoms held. The structures, the band edges, any change in a larger supercell and any hydrogen-like estimate are taken from the first calculation, so those aren't checked.", "levels_above_valence_band": {"(+1/−1)": {"VASP_eV": 1.04, "dft_eV": 1.03, "difference_as_percent_of_the_gap": -0.3}}, "formation_energy_from_the_elements_in_mid_gap": {"VASP_eV": 0.76, "dft_eV": 0.77, "difference_as_percent": 1.4}, "search_by_charge": {"+1": "It found no state more than 0.05 eV lower.", "−1": "It found no state more than 0.05 eV lower."}}, "g0w0": {"method": "Our DFT code ran G₀W₀ from r²SCAN, without spin–orbit coupling, on the host's own cell, with a k-mesh of 3×3×3, and on the defect's closed shells, with the supercell's 48 sites and one k-point. A closed shell's quasiparticle gives the level with the atoms held, and our own code corrects that for the cell's size, taking its charge as a point. VASP's energy of the relaxation that follows is added where an electron leaves, and subtracted where one arrives. A level that takes several electrons at once is the mean of its steps. These levels weren't converged in the cell's size or checked against measurements, and a d or f level can depend strongly on the functional from which G₀W₀ starts.", "host's_gap_eV": 1.12, "levels": {"(+1/−1)": {"r²SCAN+rVV10's_level_as_percent_of_HSE06's_gap": 90, "G₀W₀'s_level_above_its_valence_band_eV": 1.11, "as_percent_of_its_gap": 98, "steps": [{"from_charge": 1, "to_charge": 0, "G₀W₀'s_level_with_the_atoms_held_eV": 2.12, "r²SCAN+rVV10's_relaxation_energy_eV": 0.25, "change_in_a_larger_supercell_eV": -0.05}, {"from_charge": -1, "to_charge": 0, "G₀W₀'s_level_with_the_atoms_held_eV": 0.01, "r²SCAN+rVV10's_relaxation_energy_eV": 0.37, "change_in_a_larger_supercell_eV": 0.02}]}}}}, "HSE06": {"method": {"name": "HSE06 supercell at one k-point, with the atoms relaxed from where r²SCAN+rVV10 left them after a search in PBEsol, and corrected for its size, with r²SCAN+rVV10's changes of energy in a larger supercell of 96 atoms at four k-points", "program": "Our DFT code, after the semilocal runs in VASP 6.6.1, with our own scripts for the search, the relaxations and the size correction", "known_error": "As it's run here, 10 levels of interstitial hydrogen were 0.06 eV from measured ones on average, or 23% of their mean depth. The tests of the method as it's run here weren't blind: the calculation, and our rules for which values count, were refined after results on those cases had been seen, though nothing was fitted to them. With an earlier build of VASP, no larger supercell and the atoms held, a blind test passed our mark on hydrogen in eight semiconductors, whose depths were 0.09 eV from measured ones on average (20% of the mean depth)."}, "values": {"host_band_gap_eV": 1.15, "stable_charges": [1, -1], "further_charges_may_be_stable": true, "transition_levels": [{"charges": "+1/-1", "above_valence_band_eV": 1.12, "below_conduction_band_eV": 0.03}]}}, "DD-RSH-CAM": {"method": {"name": "DD-RSH-CAM supercell at one k-point, with the atoms relaxed from where r²SCAN+rVV10 left them after a search in PBEsol, and corrected for its size, with r²SCAN+rVV10's changes of energy in a larger supercell of 96 atoms at four k-points", "program": "Our DFT code, after the semilocal runs in VASP 6.6.1, with our own scripts for the search, the relaxations and the size correction", "known_error": "As it's run here, 10 levels of interstitial hydrogen were 0.18 eV from measured ones on average, or 67% of their mean depth, and mostly too deep. We count that as a miss. The tests of the method as it's run here weren't blind: the calculation, and our rules for which values count, were refined after results on those cases had been seen, though nothing was fitted to them. With an earlier build of VASP, no larger supercell and the atoms held, a blind test passed our mark on hydrogen in eight semiconductors, whose depths were 0.13 eV from measured ones on average (29% of the mean depth)."}, "values": {"host_band_gap_eV": 1.18, "stable_charges": [1, -1], "further_charges_may_be_stable": true, "transition_levels": [{"charges": "+1/-1", "above_valence_band_eV": 1.12, "below_conduction_band_eV": 0.06}]}}}, "agreement": "The functionals r²SCAN+rVV10, HSE06 and DD-RSH-CAM agree that this defect can turn positive (a donor level) or negative (an acceptor level), and that it is stable at a charge of +1 and −1. A level counts here however deep it is, and needn't dope the crystal. Further charges may be stable in HSE06 and DD-RSH-CAM. The one level that can be compared is (+1/−1): r²SCAN+rVV10, HSE06 and DD-RSH-CAM put it 90%, 97% and 95% of the way up their gaps, and differ by 7% of the gap. These results aren't independent: the hybrids start from r²SCAN+rVV10's structures and spins, or from each other's, and try no other charge, and r²SCAN+rVV10 takes HSE06's band edges.", "formation_energy_from_the_elements_in_mid_gap": {"about": "The guest comes from its element at 0 K, and any atom that it replaces returns to its own, so no compound limits their chemical potentials. The Fermi level is in the middle of HSE06's gap, and each method has its own lowest charge there. The elements have r²SCAN's structures and magnetic orders in each method, but for weak moments and moves worth under 0.05 eV, and any change that r²SCAN found in a larger supercell is added in each. Unless it's noted otherwise, the r²SCAN and rev-vdW-DF2 values are VASP's, shifted by our DFT code's difference from it on single points in r²SCAN. The HSE06 value comes from the same code and supercells as its levels, with no dispersion forces. The rev-vdW-DF2 value comes from single points in VASP on r²SCAN's structures and spins, at each charge within 0.5 eV of the lowest in r²SCAN. HSE06's and rev-vdW-DF2's formation energies haven't been checked against measurements.", "r²SCAN+rVV10": {"program": "VASP, shifted towards our DFT code", "charge": 1, "energy_eV": 0.77}, "HSE06": {"program": "our DFT code", "charge": 1, "energy_eV": 0.75, "by_charge_with_fermi_level_at_valence_band_top_eV": {"+1": 0.18, "−1": 2.42}}, "rev-vdW-DF2": {"program": "VASP, shifted towards our DFT code", "charge": 1, "energy_eV": 0.84}, "agreement": {"on_the_sign": "they agree", "spread_eV": 0.09, "spread_as_percent_of_the_mean_size": 11}}, "explaining_quantities": {"about": "These are for the first supercell, and the charges that came out stable, except those whose energy is only an estimate. Each functional relaxes from the last one's structure, and stops once it's predicted to gain under 8 meV more (16 in r²SCAN, after its first step), so distances may be a few hundredths of an Å off its own minimum, or still the last one's. One k-point can split bonds that should be equal, by as much as 6% for a soft centre in a narrow gap, and so a splitting of that size doesn't show a real distortion. A guest's move off its site may be false too. Orbitals are Kohn–Sham ones at the supercell's one k-point, which misses the band edges, and count from that functional's own valence-band top with no correction for the cell's charge, so they aren't transition levels. The nearest atoms needn't all be bonded.", "host_band_edges_on_r²SCAN+rVV10's_structure_with_the_mean_potentials_aligned": {"r²SCAN+rVV10": {"valence_band_top_eV": 0.0, "conduction_band_bottom_eV": 0.81}, "HSE06": {"valence_band_top_eV": -0.21, "conduction_band_bottom_eV": 0.93}}, "host_static_permittivity_in_r²SCAN_principal_values": [13.2, 13.2, 13.2], "r²SCAN+rVV10": {"moments_and_shares": "within VASP's atomic spheres", "by_charge": {"+1": {"nearest_atoms_Å": {"P": [1.4], "In": [2.16, 3.05, 3.2]}, "largest_move_of_a_host_atom_Å": 0.62, "the_cell's_moment_μB": 0, "highest_filled_orbital": {"eV": -0.63, "percent_on_the_guest": 0}, "lowest_empty_orbital": {"eV": 1.82, "percent_on_the_guest": 2}}, "-1": {"nearest_atoms_Å": {"In": [2.13, 2.17, 2.51, 2.54]}, "largest_move_of_a_host_atom_Å": 0.31, "the_cell's_moment_μB": 0, "highest_filled_orbital": {"eV": -0.2, "percent_on_the_guest": 24}, "lowest_empty_orbital": {"eV": 2.17, "percent_on_the_guest": 0}}}}, "HSE06": {"moments_and_shares": "Hirshfeld's and Voronoi's, in our DFT code", "by_charge": {"+1": {"nearest_atoms_Å": {"P": [1.44], "In": [2.16, 3.07, 3.19]}, "largest_move_of_a_host_atom_Å": 0.64, "the_cell's_moment_μB": 0, "highest_filled_orbital": {"eV": -0.67, "percent_on_the_guest": 0}, "lowest_empty_orbital": {"eV": 2.22, "percent_on_the_guest": 9}}, "-1": {"no_atom_moved_in_this_functional": true, "nearest_atoms_Å": {"In": [2.13, 2.17, 2.51, 2.54]}, "largest_move_of_a_host_atom_Å": 0.31, "the_cell's_moment_μB": 0, "highest_filled_orbital": {"eV": -0.23, "percent_on_the_guest": 27}, "lowest_empty_orbital": {"eV": 2.58, "percent_on_the_guest": 1}}}}, "DD-RSH-CAM": {"moments_and_shares": "Hirshfeld's and Voronoi's, in our DFT code", "by_charge": {"+1": {"nearest_atoms_Å": {"P": [1.43], "In": [2.16, 3.07, 3.19]}, "largest_move_of_a_host_atom_Å": 0.63, "the_cell's_moment_μB": 0, "highest_filled_orbital": {"eV": -0.66, "percent_on_the_guest": 0}, "lowest_empty_orbital": {"eV": 2.27, "percent_on_the_guest": 9}}, "-1": {"nearest_atoms_Å": {"In": [2.14, 2.17, 2.49, 2.51]}, "largest_move_of_a_host_atom_Å": 0.32, "the_cell's_moment_μB": 0, "highest_filled_orbital": {"eV": -0.29, "percent_on_the_guest": 26}, "lowest_empty_orbital": {"eV": 2.63, "percent_on_the_guest": 1}}}}}, "structure": {"host": {"relaxed_in": "r²SCAN+rVV10", "relaxed_by": "our DFT code", "cell": {"a": 5.934}, "sites": [["In", "4e", 0.2539, 0.2539, 0.2539], ["As", "1a", 0, 0, 0], ["P", "3c", 0, 0.5, 0.5]], "starting_structure": "an ordered model of a disordered alloy, made by putting other elements into a structure from the Materials Project or the Crystallography Open Database and relaxing it with the learned potential PET-OMat"}, "defect_in_r²SCAN+rVV10": {"supercell_vectors_Å": [[-5.934, -5.934, 5.934], [-5.934, 5.934, 5.934], [-5.934, 0.0, -11.868]], "the_16_nearest_atoms_from_the_guest_by_charge_Å": {"+1": [["P", -0.64, 0.97, 0.8], ["In", 1.48, -0.99, -1.21], ["In", -2.04, -0.7, 2.16], ["In", -2.01, 2.31, -0.91], ["As", -0.45, -2.19, -2.41], ["In", 1.16, 2.29, 2.11], ["P", 2.63, -2.21, 0.63], ["P", 2.62, 0.85, -2.43], ["P", -3.4, -2.17, 0.6], ["As", -0.41, -2.16, 3.56], ["P", -3.4, 0.79, -2.39], ["In", -1.93, -3.68, -0.84], ["In", 1.08, -3.69, 2.05], ["In", -1.93, -0.63, -3.91], ["As", -0.42, 3.76, -2.37], ["P", 2.57, 0.78, 3.57]], "-1": [["In", 1.26, -1.15, 1.28], ["In", -1.3, -1.17, -1.29], ["In", 1.4, 1.54, -1.4], ["In", -1.43, 1.54, 1.42], ["P", -0.02, -2.97, 0.0], ["P", 3.04, 0.16, -0.01], ["P", 0.01, 0.15, -3.04], ["P", -0.04, 0.15, 3.05], ["P", -3.05, 0.16, 0.01], ["P", -0.01, 3.14, 0.0], ["In", 1.47, -4.38, -1.49], ["In", -1.5, -4.38, 1.5], ["As", 2.86, -2.73, 2.88], ["In", 4.47, -1.35, -1.46], ["In", -4.49, -1.35, 1.47], ["As", -2.9, -2.74, -2.88]]}}}, "notes": {"on all the methods": ["Charges from +3 to −1 were calculated, in a supercell of 48 atoms whose images lie 10.3 Å apart. There, at one mean-value k-point, away from Γ, VASP relaxed 51 defect structures with PBEsol, and then, with r²SCAN+rVV10, the best at each charge that the defect held. A relaxation stops, often at its first step in the second functional, once it is predicted to gain under 4 meV more in the first or 8 meV in the second (16 after its first step), and that gain is counted. One that runs out of steps may have up to 50 meV left. The size correction (after Kumagai and Oba) uses a static permittivity of 13.2. Of the structures in PBEsol, 24 began from random places, at charges of +1 and −1. Where PBEsol left other forms near the best there, the lowest few were relaxed in r²SCAN+rVV10 too. Last, four in PBEsol began from the best structure of a nearby charge, which led to a lower state at a charge of 0. That stage, with its finds carried to nearby charges, lowered the first supercell's own state by 0.09 eV at 0. Since the first supercell's size can decide between close structures, one more of them, at a charge of +1, was relaxed in r²SCAN+rVV10 in a larger one too. No clearly lower state came of that.", "The level (+1/−1) lies so near the conduction-band bottom that the charge −1 may not be stable.", "Only its likeliest places and some random ones were calculated, so a lower one may have been missed.", "Only the nearest neighbours are listed, so longer bonds may be left out.", "Every value leaves out spin–orbit coupling, which in r²SCAN+rVV10 narrows the host's gap by 0.05 eV (6%).", "The host was relaxed with its symmetry kept. On a coarser k-mesh that both codes took, VASP's gap with the supercell's PAW files differs from our DFT code's in HSE06 by −0.004 eV (−0.3%), and in DD-RSH-CAM by −0.033 eV (−2.8%).", "DD-RSH-CAM's share of exact exchange comes from the electronic permittivity in r²SCAN, and wasn't made self-consistent. Fitted to the screening in the random-phase approximation on r²SCAN's bands, its inverse range is 1.20 Å⁻¹.", "The search can still miss a lower structure. In 91 settled defects of a random sample, twelve further random starting structures at each charge that they held lowered the least energy at some Fermi level by over 0.1 eV in 11, in r²SCAN's first supercell. The median of those falls was 0.4 eV (17% of the gap), and the largest 1.9 eV. Counting unstable charges too, 27 of 424 states fell by over 0.1 eV. This record's values include no such further random structures.", "At a charge of 0, the search's last stage replaced its earlier state, for a gain of under 0.5 eV. That earlier state could still be the lower in a larger supercell or a hybrid.", "To scale any error here, 0.1 eV is 8.7% of this crystal's gap in HSE06. The tests and other runs of ours that the methods' notes cite mostly used earlier builds of the programs."], "on r²SCAN+rVV10": ["Aligned by the mean electrostatic potential, HSE06's valence-band top lies 0.21 eV below r²SCAN+rVV10's, and its conduction-band bottom 0.12 eV above r²SCAN+rVV10's, whose gap is 0.81 eV with the supercell's settings. Unless it is said below, a deep level stays put while those edges move, so its depth changes by that edge's shift.", "With r²SCAN+rVV10, VASP also relaxed the states that are stable or nearly so in a larger supercell, of 96 atoms whose images lie 14.5 Å apart, and corrected them likewise. That changed their energies by −0.03 eV at +1, −0.08 eV at 0 and −0.06 eV at −1. In that cell they and the perfect crystal were last relaxed with four k-points in place of one, which by itself changed their energies by up to 0.01 eV. The results include those changes, while the structures are the first cell's. Any other charge takes the change of the nearest one that was repeated. Counting from the valence-band top, the first cell alone gave (+1/−1) at 1.05 eV.", "The level (+1/−1) takes more than one electron at once (negative U), and there the charge 0 lies 0.10 eV higher by a hydrogen-like estimate.", "At a charge of +1, it has 1 P at 1.40 Å. At a charge of −1, it has 4 In at 2.13 to 2.54 Å.", "H₂ is taken as no richer than at 1000 K and 1 bar, and all else is at 0 K.", "The chemical potentials rest on energies at 0 K in r²SCAN+rVV10, by our DFT code, of the elements, the host and any competing phases, each relaxed within its symmetry and searched for lower magnetic states in small cells. Those phases were picked from lists of known and predicted crystals by earlier calculations and learned potentials' estimates, so one may have been missed. Unmeasured cells that seem to be only the host with a little of the guest weren't counted."], "on HSE06": ["Our DFT code then relaxed the perfect cell and three of the defect's structures in HSE06, on the same lattice but without dispersion forces. The perfect cell's atoms hardly moved. The valence-band top and the gap of 1.15 eV are HSE06's by our DFT code for the crystal's own cell, whose atoms were relaxed likewise, but on a k-mesh and with its symmetry kept. That hardly changed the gap.", "At each structure's end our DFT code searched for a lower electronic state, with the net spin free. The atoms were held in that search, so it can miss a state that is lower only once they have moved. For the states that count it found none more than 0.03 eV lower.", "With r²SCAN+rVV10, VASP also relaxed the states that are stable or nearly so in a larger supercell, of 96 atoms whose images lie 14.5 Å apart, and corrected them likewise. That changed their energies by −0.03 eV at +1, −0.08 eV at 0 and −0.06 eV at −1. In that cell they and the perfect crystal were last relaxed with four k-points in place of one, which by itself changed their energies by up to 0.01 eV. HSE06 wasn't run in that cell, and its energies at those charges are given the same changes. Any other charge takes the change of the nearest one that was repeated.", "As the Fermi level rises through the gap, the defect's charge goes from +1 to −1. (+1/−1) lies 1.12 eV above the valence-band top and 0.03 eV below the conduction-band bottom. It takes more than one electron at once, but there the charge 0 lies 0.02 eV higher by a hydrogen-like estimate, so near that a negative U isn't shown.", "Counting from the valence-band top, the study from r²SCAN+rVV10's energies, in the same gap, has (+1/−1) at 1.04 eV.", "At a charge of +1, it has 1 P at 1.44 Å. At a charge of −1, it has 4 In at 2.13 to 2.54 Å.", "The defect's own relaxation in HSE06 gained 0.01 eV at +1, 0.00 eV at 0 and 0.00 eV at −1.", "From H₂ gas at 1000 K and 1 bar, whatever else that would form, H⁺ costs 0.89 eV with the Fermi level at the valence-band top."], "on DD-RSH-CAM": ["Our DFT code then relaxed the perfect cell and three of the defect's structures in DD-RSH-CAM, on the same lattice but without dispersion forces. The perfect cell's atoms hardly moved. The valence-band top and the gap of 1.18 eV are DD-RSH-CAM's by our DFT code for the crystal's own cell, whose atoms were relaxed likewise, but on a k-mesh and with its symmetry kept. That hardly changed the gap. DD-RSH-CAM's share of exact exchange falls from 100% at short range to 10% at long range, which is the inverse of the crystal's electronic permittivity, and is half way between at 0.4 Å.", "At each structure's end our DFT code searched for a lower electronic state, with the net spin free. The atoms were held in that search, so it can miss a state that is lower only once they have moved. For the states that count it found none more than 0.03 eV lower.", "With r²SCAN+rVV10, VASP also relaxed the states that are stable or nearly so in a larger supercell, of 96 atoms whose images lie 14.5 Å apart, and corrected them likewise. That changed their energies by −0.03 eV at +1, −0.08 eV at 0 and −0.06 eV at −1. In that cell they and the perfect crystal were last relaxed with four k-points in place of one, which by itself changed their energies by up to 0.01 eV. DD-RSH-CAM wasn't run in that cell, and its energies at those charges are given the same changes. Any other charge takes the change of the nearest one that was repeated.", "As the Fermi level rises through the gap, the defect's charge goes from +1 to −1. (+1/−1) lies 1.12 eV above the valence-band top and 0.06 eV below the conduction-band bottom. It takes more than one electron at once, but there the charge 0 lies 0.05 eV higher by a hydrogen-like estimate, so near that a negative U isn't shown.", "Counting from the valence-band top, the study from r²SCAN+rVV10's energies, in HSE06's gap of 1.1 eV, has (+1/−1) at 1.04 eV. That puts (+1/−1) 0.11 eV below HSE06's conduction-band bottom.", "At a charge of +1, it has 1 P at 1.43 Å. At a charge of −1, it has 4 In at 2.14 to 2.51 Å.", "The defect's own relaxation in DD-RSH-CAM gained 0.00 eV at +1, 0.00 eV at 0 and 0.00 eV at −1.", "From H₂ gas at 1000 K and 1 bar, whatever else that would form, H⁺ costs 0.88 eV with the Fermi level at the valence-band top."]}, "run_times": ["HSE06 single point, with a search for lower states, in our DFT code (48 atoms): 657 s on 8 vCPUs (Intel Xeon).", "HSE06 relaxation, with a search for lower states, in our DFT code, 4 runs (48 to 49 atoms): 178 to 1,148 s each on 8 vCPUs (Intel Xeon).", "HSE06 band edges of the host in our DFT code, 2 runs (8 atoms): 13 to 30 s each on 16 vCPUs (AMD EPYC, Intel Xeon).", "HSE06 relaxation of the host's own cell in our DFT code (8 atoms): 31 s on 8 vCPUs (Intel Xeon).", "DD-RSH-CAM single point, with a search for lower states, in our DFT code (48 atoms): 664 s on 8 vCPUs (AMD EPYC).", "DD-RSH-CAM relaxation, with a search for lower states, in our DFT code, 4 runs (48 to 49 atoms): 323 to 1,549 s each on 8 vCPUs (Intel Xeon).", "DD-RSH-CAM band edges of the host in our DFT code, 2 runs (8 atoms): 18 to 19 s each on 16 vCPUs (AMD EPYC).", "DD-RSH-CAM relaxation of the host's own cell in our DFT code (8 atoms): 18 s on 8 vCPUs (AMD EPYC).", "HSE06 single point of a reference in our DFT code (2 atoms): 5 s on 8 vCPUs (AMD EPYC).", "DD-RSH-CAM single point of a reference in our DFT code (2 atoms): 10 s on 8 vCPUs (Intel Xeon).", "r²SCAN+rVV10 single point, with a search for lower states, in our DFT code, 3 runs (48 to 49 atoms): 62 to 201 s each on 8 vCPUs (Intel Xeon).", "r²SCAN+rVV10 single point of a reference in our DFT code (2 atoms): 4 s on 8 vCPUs (AMD EPYC).", "G₀W₀ of the host in our DFT code (8 atoms): 36 s on 16 vCPUs (Intel Xeon).", "G₀W₀ of a doped supercell in our DFT code, 2 runs (49 atoms): 455 to 464 s each on 16 vCPUs (Intel Xeon)."]}